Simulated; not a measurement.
{"reaction": "Sc(hmds)3 → Sc(hmds)2 + hmds", "what": "Loss of hmds from tris(bis(trimethylsilyl)amido)scandium as a radical, in the gas", "ligands": {"hmds": "bis(trimethylsilyl)amido"}, "about": "Each species is calculated as one uncharged molecule in vacuum, in its lowest form found, whatever its form in a real solid, liquid or vapour. Molecules are chosen to fill series, and some have never been made.", "series": ["Loss of hmds from M(hmds)3 as a radical, in the gas", "Loss of X from ScX3 as a radical, in the gas", "Loss of hmds from Sc(hmds)Z2 as a radical, in the gas"], "method": {"program": "The DFT code, in Gaussian basis sets, with all electrons and scalar relativity (X2C).", "structures": "Shapes, conformers and spins were searched with the learned potential OrbMol-v2. The lowest few of each spin were then relaxed in PBE0-D3(BJ), which also gave the harmonic vibrations. That used x2c-TZVPPall on C and H, and the energies' basis on other atoms.", "energies": "Single points on those structures, each with a search for lower electronic states, in x2c-TZVPPall (quadruple zeta from K on) with added diffuse functions, and with no counterpoise correction. Open shells are unrestricted, and so is a singlet where that lowers it. Each species has the spin that is lowest in ωB97M-V, which is the main method. ωB97M(2) is a double hybrid. Its second-order term can fail badly for a partly filled d shell, above all in the first row.", "thermal_terms": "An ideal gas at 1 bar, of rigid rotors with PBE0-D3(BJ)'s unscaled harmonic vibrations. The entropy of modes under about 100 cm⁻¹ is damped by Grimme's formula. Only one conformer counts, so entropies and free energies of floppy molecules are rough. All the methods share these terms, and the spin–orbit shift.", "charges_and_bond_orders": "Intrinsic charges and spin populations come from the DFT code's own form of intrinsic atomic orbitals, and bond orders are Wiberg–Mayer indices in similar orbitals.", "spin_orbit_coupling": "Only degenerate radicals' first-order lowering is counted, from their PBE0 orbitals, or for a free atom from the DFT code's built-in PBE atom."}, "check_against_measurements": "This reaction counts as unchecked, as the check had too few cases like it. On 30 measured transition metals' bond enthalpies (nearly all to F, Cl or methyl, and none of them to Zr or Hf), ωB97M-V is off by a mean of 18 kJ/mol (4.8%), and passes the marks that were set beforehand.", "check_of_the_search": "Of 139 random reactions that were searched again, with 2.5 times the effort and other random starts, 0 of 263 species and 2 of 32 saddles came out over 4 kJ/mol lower. The largest fall in a barrier was 41 kJ/mol (13%). The reaction enthalpies moved by a mean of 0.1 kJ/mol (0.04%). That leaves out 1 whose repeat hadn't ended.", "products_less_reactants": {"enthalpy_at_298_K_kJ_per_mol": {"ωB97M-V": 479.3, "PBE0-D3(BJ)": 464.8, "r²SCAN-D4": 442.3, "ωB97M(2)": 484.8}, "agreement": "The 4 values agree on its sign. They span 42 kJ/mol, or 9% of ωB97M-V's.", "its_parts_kJ_per_mol": {"ωB97M-V electronic energy": 492.5, "spin–orbit shift": 0.0, "PBE0-D3(BJ) zero-point energy": -14.8, "heating to 298 K": 1.7}, "PBE0-D3(BJ)_entropy_at_298_K_J_per_mol_K": 255, "ωB97M-V_Gibbs_energy_at_1_bar_kJ_per_mol": {"298 K": 403, "500 K": 351, "700 K": 300}, "D3(BJ)_dispersion's_part_of_PBE0's_value_kJ_per_mol": 82.3}, "the_broken_bond_in_PBE0-D3(BJ)": {"ligand": "hmds", "distances_Å": {"Sc–N": 2.034}, "bond_order": 0.77, "relaxed_force_constant_N_per_m": 200, "ligand's_intrinsic_charge_e": -0.45, "ligand's_Bader_charge_e": -0.67, "electronic_energy_to_part_the_unrelaxed_fragments_kJ_per_mol": 521, "their_relaxation_afterwards_kJ_per_mol": {"the rest": -26, "the ligand": -17}}, "ceilings_on_the_rate": {"method": "A rough ceiling, as no path was searched: the equilibrium constant, times the rate at which the two products would rejoin if every collision of hard spheres 5 Å across did so, and at most kT/h. A barrier to rejoining, a change of spin or the need to line up makes the real rate lower, perhaps by powers of ten. It's the forward rate alone, in the high-pressure limit, so a small molecule at a reactor's pressure can be far slower, and a surface far faster. The rates aren't checked against measurements, and an error of 10 kJ/mol changes one 8-fold at 300 °C. The methods share their entropies, whose error can be tenfold too, and isn't in the spread.", "200 °C": {"log10_of_the_rate_per_s": {"ωB97M-V": -30.0, "PBE0-D3(BJ)": -28.4, "r²SCAN-D4": -25.9, "ωB97M(2)": -30.6}, "spread_across_methods_in_powers_of_ten": 4.7, "in_ωB97M-V": {"set_by": "the products' parting", "ΔH_kJ_per_mol": 477, "log10_of_the_prefactor_of_exp(−ΔH/RT)_per_s": 22.7}}, "300 °C": {"log10_of_the_rate_per_s": {"ωB97M-V": -20.8, "PBE0-D3(BJ)": -19.5, "r²SCAN-D4": -17.4, "ωB97M(2)": -21.3}, "spread_across_methods_in_powers_of_ten": 3.9, "in_ωB97M-V": {"set_by": "the products' parting", "ΔH_kJ_per_mol": 476, "log10_of_the_prefactor_of_exp(−ΔH/RT)_per_s": 22.6}}, "400 °C": {"log10_of_the_rate_per_s": {"ωB97M-V": -14.3, "PBE0-D3(BJ)": -13.2, "r²SCAN-D4": -11.5, "ωB97M(2)": -14.8}, "spread_across_methods_in_powers_of_ten": 3.3, "in_ωB97M-V": {"set_by": "the products' parting", "ΔH_kJ_per_mol": 475, "log10_of_the_prefactor_of_exp(−ΔH/RT)_per_s": 22.5}}}, "species": [{"species": "Sc(hmds)3", "name": "tris(bis(trimethylsilyl)amido)scandium", "formula": "C18H54N3ScSi6", "spin": "singlet", "starts_relaxed": {"by the learned potential": 48, "by DFT, until clearly higher": 1}, "in_PBE0-D3(BJ)": {"bonds_to_the_centre": [{"ligand": "hmds", "count": 3, "distances_Å": {"Sc–N": 2.034}, "bond_order": 0.77, "relaxed_force_constant_N_per_m": 200, "ligand's_intrinsic_charge_e": -0.45}], "angles_degrees": {"N–Sc–N": [115]}, "centre's_charge_e": {"intrinsic": 1.35, "Bader": 2.02}, "dipole_moment_D": 2.53, "highest_filled_level_eV": -6.55, "orbital_gap_eV": 5.71, "zero_point_energy_kJ_per_mol": 1803.7, "entropy_at_298_K_J_per_mol_K": 1121, "strongest_harmonic_infrared_bands_[cm⁻¹,km/mol]": [[796, 356], [859, 585], [871, 1378], [990, 1422], [1281, 235]], "atoms_Å": "Sc 0.000 0.000 0.000; C 1.249 -1.949 -3.725; Si 1.836 -0.941 -2.260; C 3.710 -0.890 -2.323; C 1.251 0.848 -2.493; N 1.207 -1.459 -0.744; Si 1.731 -2.919 0.024; C 1.772 -4.363 -1.176; C 3.469 -2.745 0.720; C 0.565 -3.375 1.416; H 1.761 -2.912 -3.758; H 0.178 -2.148 -3.680; H 1.460 -1.429 -4.663; H 4.042 -0.423 -3.255; H 4.131 -0.321 -1.491; H 4.136 -1.894 -2.291; H 0.163 0.966 -2.495; H 1.697 1.539 -1.769; H 1.590 1.192 -3.473; H 0.807 -4.511 -1.665; H 2.019 -5.283 -0.639; H 2.527 -4.227 -1.954; H 4.212 -2.715 -0.079; H 3.586 -1.835 1.311; H 3.712 -3.594 1.365; H -0.431 -3.603 1.030; H 0.471 -2.568 2.144; H 0.931 -4.264 1.935; C -3.852 2.084 0.193; Si -2.308 1.826 -0.835; C -2.596 2.639 -2.501; C -0.884 2.779 -0.022; N -1.793 0.188 -0.943; Si -2.642 -0.988 -1.887; C -4.495 -0.917 -1.588; C -2.064 -2.713 -1.447; C -2.380 -0.711 -3.728; H -3.820 1.520 1.125; H -4.738 1.762 -0.357; H -3.982 3.141 0.439; H -3.466 2.214 -3.005; H -1.737 2.525 -3.164; H -2.784 3.709 -2.370; H -1.199 3.817 0.110; H -0.617 2.418 0.976; H 0.012 2.823 -0.652; H -4.739 -1.025 -0.529; H -4.988 -1.729 -2.129; H -4.931 0.021 -1.941; H -2.559 -3.448 -2.086; H -0.986 -2.822 -1.571; H -2.313 -2.954 -0.411; H -2.907 0.181 -4.070; H -1.326 -0.586 -3.979; H -2.760 -1.560 -4.302; C -2.698 -1.300 2.179; Si -1.440 -0.233 3.064; C -2.273 1.362 3.611; C -0.928 -1.139 4.628; N -0.087 0.082 2.031; Si 1.392 0.729 2.625; C 1.178 2.282 3.655; C 2.415 -0.477 3.628; C 2.398 1.241 1.101; H -2.284 -2.285 1.954; H -3.577 -1.446 2.813; H -3.024 -0.846 1.242; H -1.651 1.905 4.324; H -2.471 2.030 2.772; H -3.228 1.149 4.099; H -0.393 -2.064 4.403; H -0.288 -0.525 5.265; H -1.816 -1.399 5.211; H 0.688 2.064 4.606; H 2.154 2.720 3.882; H 0.582 3.036 3.137; H 3.434 -0.104 3.761; H 2.471 -1.456 3.154; H 1.982 -0.615 4.621; H 2.614 0.419 0.411; H 3.369 1.608 1.441; H 1.945 2.075 0.553"}}, {"species": "Sc(hmds)2", "name": "bis(bis(trimethylsilyl)amido)scandium", "formula": "C12H36N2ScSi4", "spin": "doublet", "⟨S²⟩_in_ωB97M-V": 0.751, "starts_relaxed": {"by the learned potential": 48, "by DFT, until clearly higher": 2}, "in_PBE0-D3(BJ)": {"bonds_to_the_centre": [{"ligand": "hmds", "count": 2, "distances_Å": {"Sc–N": 2.055}, "bond_order": 0.69, "relaxed_force_constant_N_per_m": 185, "ligand's_intrinsic_charge_e": -0.52}], "angles_degrees": {"N–Sc–N": [126]}, "centre's_charge_e": {"intrinsic": 1.03, "Bader": 1.56}, "centre's_intrinsic_spin_population": 0.84, "dipole_moment_D": 1.14, "highest_filled_level_eV": -3.54, "orbital_gap_eV": 2.8, "zero_point_energy_kJ_per_mol": 1196.5, "entropy_at_298_K_J_per_mol_K": 847, "strongest_harmonic_infrared_bands_[cm⁻¹,km/mol]": [[847, 340], [859, 414], [878, 299], [1058, 967], [1273, 314]], "atoms_Å": "Sc 0.000 0.000 0.000; C -2.538 0.052 -4.127; Si -2.327 0.662 -2.365; C -4.030 0.966 -1.637; C -1.422 2.310 -2.400; N -1.415 -0.441 -1.423; Si -1.682 -2.094 -1.110; C -1.024 -3.243 -2.432; C -0.675 -2.394 0.491; C -3.457 -2.558 -0.735; H -3.073 0.780 -4.742; H -3.106 -0.881 -4.152; H -1.568 -0.137 -4.593; H -4.574 1.721 -2.210; H -4.632 0.054 -1.634; H -3.957 1.317 -0.605; H -2.016 3.067 -2.919; H -1.238 2.684 -1.388; H -0.464 2.234 -2.921; H -1.541 -3.064 -3.379; H 0.041 -3.070 -2.600; H -1.165 -4.294 -2.167; H -0.608 -3.466 0.686; H 0.408 -2.108 0.451; H -1.147 -1.954 1.378; H -4.083 -2.439 -1.623; H -3.875 -1.933 0.056; H -3.528 -3.603 -0.420; C -2.504 3.233 1.770; Si -1.499 1.796 2.443; C -0.982 2.210 4.199; C -2.622 0.288 2.483; N -0.145 1.444 1.455; Si 1.239 2.379 1.120; C 1.884 1.617 -0.514; C 2.594 2.233 2.402; C 0.914 4.193 0.788; H -3.400 3.403 2.371; H -1.924 4.158 1.766; H -2.822 3.038 0.743; H -0.368 3.115 4.223; H -0.393 1.399 4.634; H -1.849 2.383 4.842; H -2.914 -0.016 1.474; H -2.140 -0.561 2.975; H -3.541 0.505 3.033; H 2.073 0.513 -0.501; H 1.262 1.881 -1.379; H 2.881 2.004 -0.730; H 2.244 2.611 3.366; H 3.484 2.803 2.122; H 2.884 1.190 2.542; H 0.570 4.696 1.696; H 0.150 4.329 0.021; H 1.825 4.697 0.457"}}, {"species": "hmds", "name": "bis(trimethylsilyl)aminyl radical", "formula": "C6H18NSi2", "smiles": "C[Si](C)(C)[N][Si](C)(C)C", "spin": "doublet", "⟨S²⟩_in_ωB97M-V": 0.754}], "run_times": ["search over shapes, conformers and spins, with the learned potential OrbMol-v2, 3 runs (27 to 82 atoms): 36 to 780 s each on 4 vCPUs (Intel Xeon).", "PBE0-D3(BJ) relaxations and vibrations, in the DFT code (82 atoms): 94 s on one H200.", "single points in four functionals, with PBE0's charges and bond orders, in the DFT code (82 atoms): 73 s on one H200.", "PBE0-D3(BJ) relaxations and vibrations, in the DFT code (55 atoms): 2,570 s on 32 vCPUs (AMD EPYC).", "single points in four functionals, with PBE0's charges and bond orders, in the DFT code (55 atoms): 774 s on 32 vCPUs (AMD EPYC).", "PBE0-D3(BJ) relaxations and vibrations, in the DFT code (27 atoms): 251 s on 8 vCPUs (AMD EPYC).", "single points in four functionals, with PBE0's charges and bond orders, in the DFT code (27 atoms): 218 s on 8 vCPUs (AMD EPYC).", "PBE0-D3(BJ) single points of the two unrelaxed fragments, in the DFT code (55 atoms): 49 s on 32 vCPUs (AMD EPYC)."]}